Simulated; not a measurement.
{"formula": "VMoIrPt", "space_group": "Pmmm", "property": "relaxed structure and formation energy", "method": {"name": "r²SCAN", "program": "dft", "known_error": "On alloys and other crystals with few anions or none in our tests, it missed measured formation enthalpies by 0.05 eV per atom and volumes by 1.5% on average. Its competing phases and elements may have used any of our builds. Put on one zero, their energies agreed within 0.13 meV per atom in nine of ten, but about one magnetic run in fifty ended in another state."}, "notes": ["A learned potential took the relaxation's first steps, and DFT finished it. No distortion of lower symmetry was looked for, except any that an order of spins or orbitals brings, so the crystal may be unstable against one.", "The values with spin–orbit coupling rest on a further run, with no atom moved. All the others leave it out.", "The hull is built from a list of measured and predicted phases of these elements, in the same method. Most of those were relaxed by a learned potential and then loosely by DFT, which in a few left the potential's cell as it was.", "In our tests the cohesive energies of 22 transition metals missed by 0.4 eV per atom on average, and a compound carries its elements' errors in proportion.", "The states at the Fermi level are averaged over about 0.1 eV.", "The formation energy is relative to bcc V, bcc Mo, fcc Ir and fcc Pt.", "Our list of phases has no other structure of this formula, so none was compared."], "structure": {"cell": {"a": 3.823, "b": 3.859, "c": 3.896}, "sites": [["V", "1a", 0, 0, 0], ["Mo", "1f", 0.5, 0.5, 0], ["Ir", "1g", 0, 0.5, 0.5], ["Pt", "1d", 0.5, 0, 0.5]], "relaxed_in": "r²SCAN", "before_relaxation": {"source": "a calculated one from the Alexandria database", "space_group": "Pmmm", "cell": {"a": 3.854, "b": 3.885, "c": 3.916}, "sites": [["V", "1a", 0, 0, 0], ["Mo", "1f", 0.5, 0.5, 0], ["Ir", "1g", 0, 0.5, 0.5], ["Pt", "1d", 0.5, 0, 0.5]]}}, "values": {"formation_energy_eV_per_atom": -0.458, "energy_above_hull_meV_per_atom": 51, "cohesive_energy_eV_per_atom": 6.23, "band_gap_eV": 0.0, "states_at_fermi_level_per_eV_per_atom": 0.51, "unenhanced_sommerfeld_coefficient_mJ_per_K2_per_mol_of_atoms": 1.21, "density_g_per_cm3": 15.44, "volume_Å3_per_atom": 14.37, "magnetic_order": "none", "list_of_orders": [{"order": "parallel spins (0.2 μB on V)", "energy_meV_per_magnetic_atom": -1.5}, {"order": "no moments", "energy_meV_per_magnetic_atom": 0}], "formation_energy_with_spin_orbit_eV_per_atom": -0.458, "band_gap_with_spin_orbit_eV": 0.0, "states_at_fermi_level_with_spin_orbit_per_eV_per_atom": 0.52, "dimensions_of_bonding": 3, "is_polar": false, "nearest_neighbours_Å": {"Ir–Pt": 2.72, "V–Mo": 2.72}, "neighbours": {"V": "4 Mo at 2.72 Å, 4 Pt at 2.73 Å and 4 Ir at 2.74 Å [cuboctahedron]", "Mo": "4 V at 2.72 Å, 4 Ir at 2.73 Å and 4 Pt at 2.74 Å [cuboctahedron]", "Ir": "4 Pt at 2.72 Å, 4 Mo at 2.73 Å and 4 V at 2.74 Å [cuboctahedron]", "Pt": "4 Ir at 2.72 Å, 4 V at 2.73 Å and 4 Mo at 2.74 Å [cuboctahedron]"}, "shortest_distances_of_other_pairs_Å": {"V–V": 3.82, "Mo–Mo": 3.82, "Ir–Ir": 3.82, "Pt–Pt": 3.82}, "lowest_mixture_of_other_formulas": [{"formula": "MoIr", "space_group": "Pmma", "share_of_atoms": 0.5, "formation_energy_eV_per_atom": -0.34, "structure_is_from": "the Materials Project"}, {"formula": "VPt", "space_group": "Pmma", "share_of_atoms": 0.5, "formation_energy_eV_per_atom": -0.678, "structure_is_from": "the Materials Project"}], "energy_above_that_mixture_meV_per_atom": 51}, "notes_on_the_results": {"notes": ["This is the lowest state found from seven collinear starts. The list's distances and energies, per V, are from rougher runs with fewer k-points, on the structure relaxed from parallel spins. With the two compared states relaxed and with the full k-points, the lowest of them loses its moments."]}, "run_times": {"relaxation_and_ground_state": ["The learned potential PET-OMat, first guess at the structure, which DFT may not use (4 atoms): 10 s on 4 vCPUs (AMD EPYC).", "r²SCAN single point, 13 runs: from 6 s (4 atoms, 588 k-points, light settings) to 36 s (8 atoms, 7×7×7 k-mesh, spin-polarised, light settings) on 4 vCPUs (AMD EPYC), summing to 2.9 min.", "r²SCAN relaxation (4 atoms, 640 k-points, 5 steps): 15 s on 4 vCPUs (AMD EPYC).", "r²SCAN relaxation, 3 runs (4 atoms, 3,456 k-points, 5 steps): from 15 s to 25 s (spin-polarised) on 16 vCPUs (AMD EPYC), summing to 57 s.", "r²SCAN single point with band energies (4 atoms, 686 k-points, bands at 559 k-points): 13 s on 4 vCPUs (AMD EPYC).", "r²SCAN single point with density of states (4 atoms, 2,662 k-points): 22 s on 4 vCPUs (AMD EPYC).", "r²SCAN+SOC single point with density of states (4 atoms, 2,662 k-points): 28 s on 16 vCPUs (AMD EPYC).", "Together these used 38 vCPU-minutes."]}}